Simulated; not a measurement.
{"material": "ZrO2 with Tm on 18.8% of the cation sites and compensating vacancies on 4.69% of the O sites, stress-free", "wanted": "its permittivity, stiffness and piezoelectric constants", "series": ["ZrO2 with 6 X on cation sites and 3 anion vacancies, in a cell of 32 formula units, stress-free: the element X changes", "Fluorite oxides with 6 Tm on cation sites and 3 anion vacancies, in a cell of 32 formula units, stress-free: the host changes", "ZrO2 with 2n Tm on cation sites and n anion vacancies, in a cell of 32 formula units, stress-free: the number n changes"], "method": "Plane-wave PAW DFT in our DFT code, at 0 K, in a neutral periodic cell of 32 formula units, Zr26Tm6O61, with a smooth cutoff centred at 570 eV (510 in HSE06). Structures were searched with the learned potential PET-MAD, and relaxed on the forces of r²SCAN+rVV10. The cations are in one fixed quasi-random arrangement. Vacancies and guest anions are on the lowest sites that a search of each stress-free phase found. The search for the tetragonal phase leans against forms in which Hf and Zr lose their eighth bond, so such a form can lie lower. The cell's edges are relaxed and its angles held, but for the monoclinic one. The 4f shell of Tm is held in the core. Values in r²SCAN, PBEsol, LDA and HSE06 are each relaxed again in that functional, on its own lattice. Gaps are between the last filled and the first empty level on four k-points that include Γ, after a search for lower electronic states. Optical permittivities and Born charges are by perturbation theory, on k-points that our DFT code refines. The ions' harmonic response, the stiffness and the Berry phases are by finite differences on the k-point (¼, ¼, ¼), and in HSE06 on those four points.", "definitions": "Permittivities are relative and at fixed strain, stiffnesses are at fixed field, and piezoelectric constants are the proper ones. All are those of one domain, with no part from moving walls, hopping defects or a change of phase. Axes 1, 2 and 3 are x, y and z, which lie along or near each cell's a, b and c. In the polar phase a is the long axis, and c points along the polarisation as counted from the fluorite structure. The tetragonal phase has a cell like the fluorite's, and its fourfold axis is that of its largest shift, which is usually a. d33f is along c, with the plane across it clamped. A mean is a third of the trace. The effective polar frequency is that at which one vibration with all the Born charges' strength would give the ions' part of the permittivity. The shifts are means along axis 3, for a field or a strain along it, and linearity is tested only there. Coordinations are Hoppe's effective ones.", "known_errors": ["Mean errors of r²SCAN+rVV10 against measurements at room temperature, with marks that were set beforehand: monoclinic and polar fluorites' static permittivity, 17% on 4 values (mark 25%); bulk yttria-stabilised zirconia's static permittivity, 21% on 4 values (mark 20%) and 44% on 1 change with doping, which misses; doped tetragonal and cubic films' static permittivity, 41% on 6 values (mark 25%), which misses; yttria-stabilised zirconia's optical permittivity, 9% on 1 value (mark 10%).", "For HfO2 and its alloys alone, the sizes were off by these amounts: static permittivity −31 to +145% (8 values).", "For ZrO2 and its alloys alone, the sizes were off by these amounts: static permittivity −11 to +27% (6 values); optical permittivity +9% (1 value).", "Laboratories differ by up to about half on these permittivities. Stiffnesses, piezoelectric constants, strained films and uncompensated vacancies weren't checked against measurements.", "Against denser k-meshes, in one or two doped cells, the semilocal permittivities, stiffnesses and e33 moved by 0.2% at most, and the shears' e by under 2%, but the one k-point splits tetragonal HfO2's two equal principal values by up to 6%.", "In 16 polar cells VASP, along our DFT code's patterns of shifts, differed on average by 2.9% in the ions' part of ε33, 3.7% in e33 and 0.6% in C33.", "In 3 doped hafnias, the standard deviation between two or three quasi-random arrangements was 0 to 2% in the monoclinic phase's mean static permittivity, 1 to 5% in the polar one's, 18 to 39% in the tetragonal one's and 7 to 43% in e33.", "In 5 doped zirconias, the standard deviation between two or three quasi-random arrangements was 0 to 1% in the monoclinic phase's mean static permittivity, 1 to 10% in the polar one's, 2 to 7% in the tetragonal one's and 3 to 32% in e33."], "doubts": ["Some of these results are doubtful; see the notes after them."], "phases": {"polar orthorhombic (Pca2₁)": {"mean_static_permittivity": {"r²SCAN+rVV10": 28.4, "r²SCAN": 29.5, "PBEsol": 30.0, "LDA": 29.0, "HSE06": 28.3}, "static_permittivity_11_22_33": {"r²SCAN+rVV10": [24.0, 26.0, 35.4], "r²SCAN": [23.9, 27.0, 37.5], "PBEsol": [25.1, 27.5, 37.4], "LDA": [24.7, 25.9, 36.4], "HSE06": [22.8, 26.0, 36.1]}, "mean_optical_permittivity": {"r²SCAN+rVV10": 4.81, "r²SCAN": 4.79, "PBEsol": 5.24, "LDA": 5.24, "HSE06": 4.47}, "e33_C_per_m2": {"r²SCAN+rVV10": -0.08, "r²SCAN": 0.23, "PBEsol": 0.29, "LDA": -0.26, "HSE06": 0.26}, "e31_C_per_m2": {"r²SCAN+rVV10": 0.45, "r²SCAN": 0.35, "PBEsol": 0.84, "LDA": 1.05, "HSE06": 0.22}, "e32_C_per_m2": {"r²SCAN+rVV10": -0.67, "r²SCAN": -0.74, "PBEsol": -0.6, "LDA": -0.41, "HSE06": -0.71}, "e15_C_per_m2": {"r²SCAN+rVV10": 0.22, "r²SCAN": 0.17, "PBEsol": 0.24, "LDA": 0.33, "HSE06": 0.15}, "e24_C_per_m2": {"r²SCAN+rVV10": 0.52, "r²SCAN": 0.54, "PBEsol": 0.58, "LDA": 0.57, "HSE06": 0.48}, "d33_pm_per_V": {"r²SCAN+rVV10": 0.1, "r²SCAN": 1.4, "PBEsol": 1.2, "LDA": -1.1, "HSE06": 1.5}, "d31_pm_per_V": {"r²SCAN+rVV10": 2.6, "r²SCAN": 2.3, "PBEsol": 4.1, "LDA": 4.8, "HSE06": 1.8}, "d32_pm_per_V": {"r²SCAN+rVV10": -2.7, "r²SCAN": -3.2, "PBEsol": -3.5, "LDA": -2.3, "HSE06": -2.9}, "d15_pm_per_V": {"r²SCAN+rVV10": 3.5, "r²SCAN": 2.8, "PBEsol": 4.0, "LDA": 5.3, "HSE06": 2.4}, "d24_pm_per_V": {"r²SCAN+rVV10": 8.2, "r²SCAN": 8.8, "PBEsol": 9.8, "LDA": 9.2, "HSE06": 7.6}, "d33f_pm_per_V": {"r²SCAN+rVV10": -0.2, "r²SCAN": 0.64, "PBEsol": 0.82, "LDA": -0.63, "HSE06": 0.7}, "C11_C22_C33_GPa": {"r²SCAN+rVV10": [322, 393, 373], "r²SCAN": [303, 385, 365], "PBEsol": [303, 377, 353], "LDA": [340, 405, 380], "HSE06": [301, 392, 372]}, "C23_C13_C12_GPa": {"r²SCAN+rVV10": [131, 93, 129], "r²SCAN": [127, 82, 121], "PBEsol": [128, 86, 128], "LDA": [140, 109, 140], "HSE06": [126, 78, 118]}, "C44_C55_C66_GPa": {"r²SCAN+rVV10": [64, 63, 72], "r²SCAN": [62, 59, 68], "PBEsol": [60, 59, 69], "LDA": [62, 63, 76], "HSE06": [64, 58, 67]}, "Hill_bulk_and_shear_moduli_GPa": {"r²SCAN+rVV10": [198, 85], "r²SCAN": [188, 81], "PBEsol": [189, 80], "LDA": [210, 85], "HSE06": [187, 82]}, "gap_eV": {"r²SCAN+rVV10": 4.05, "r²SCAN": 4.08, "PBEsol": 3.59, "LDA": 3.57, "HSE06": 5.2}, "lattice_constants_A": {"r²SCAN+rVV10": [5.232, 5.129, 5.141], "r²SCAN": [5.252, 5.138, 5.156], "PBEsol": [5.221, 5.115, 5.131], "LDA": [5.168, 5.081, 5.088], "HSE06": [5.239, 5.125, 5.145]}, "what_explains_them_in_r²SCAN+rVV10": {"volume_per_cation_site_A3": 34.49, "density_g_per_cm3": 6.563, "by_element": {"Tm": {"coordination": 6.8, "bond_A": 2.282, "bader_charge_e": 2.21, "mean_born_charge_e": 3.91, "shift_against_O_pm_per_MV_per_cm": 1.69, "shift_against_O_pm_per_percent_of_strain": -0.11}, "Zr": {"coordination": 6.5, "bond_A": 2.137, "bader_charge_e": 2.68, "mean_born_charge_e": 5.29, "shift_against_O_pm_per_MV_per_cm": 1.33, "shift_against_O_pm_per_percent_of_strain": -0.3}, "O": {"coordination": 3.4, "bond_A": 2.157, "bader_charge_e": -1.36, "mean_born_charge_e": -2.64}}, "largest_shear_stress_that_the_held_shape_leaves_GPa": 1.0, "anions'_mean_polar_shift_A": 0.169, "vacancies'_and_guest_anions'_sites": [{"what": "anion vacancy", "bonded_sites": ["Tm", "Zr", "Zr"], "nearest_dopant_A": 2.2, "nearest_vacancy_A": 4.7}, {"what": "anion vacancy", "bonded_sites": ["Zr", "Zr", "Zr"], "nearest_dopant_A": 3.5, "nearest_vacancy_A": 3.0}, {"what": "anion vacancy", "bonded_sites": ["Tm", "Zr", "Zr"], "nearest_dopant_A": 2.1, "nearest_vacancy_A": 3.0}], "effective_polar_frequency_per_cm": 265, "ions'_part_of_the_permittivity_33": {"linear": 30.5, "between fields of ±1 MV/cm": 31.0}, "with_the_ions_clamped": {"e33_C_per_m2": 0.4, "C33_GPa": 423}, "ions'_part_of_e33_C_per_m2": {"linear": -0.48, "between strains of ±0.5%": -0.47}}}, "tetragonal (P4₂/nmc)": {"mean_static_permittivity": {"r²SCAN+rVV10": 32.2, "r²SCAN": 31.3, "PBEsol": 35.0, "LDA": 30.8, "HSE06": 29.9}, "static_permittivity's_principal_values": {"r²SCAN+rVV10": [30.0, 32.3, 34.3], "r²SCAN": [28.6, 30.5, 34.6], "PBEsol": [32.4, 35.2, 37.2], "LDA": [28.2, 29.4, 34.8], "HSE06": [27.5, 29.7, 32.4]}, "mean_optical_permittivity": {"r²SCAN+rVV10": 4.88, "r²SCAN": 4.84, "PBEsol": 5.31, "LDA": 5.32, "HSE06": 4.52}, "Hill_bulk_and_shear_moduli_GPa": {"r²SCAN+rVV10": [184, 69]}, "gap_eV": {"r²SCAN+rVV10": 4.27, "r²SCAN": 4.29, "PBEsol": 3.76, "LDA": 3.72, "HSE06": 5.44}, "lattice_constants_A": {"r²SCAN+rVV10": [5.138, 5.131, 5.132], "r²SCAN": [5.156, 5.15, 5.148], "PBEsol": [5.123, 5.118, 5.119], "LDA": [5.076, 5.072, 5.074], "HSE06": [5.141, 5.135, 5.135]}, "share_of_Hf_and_Zr_with_eight_bonds_of_those_that_vacancies_allow": {"r²SCAN+rVV10": 0.8, "r²SCAN": 0.49, "PBEsol": 0.8, "LDA": 0.74, "HSE06": 0.49}, "note": "In r²SCAN+rVV10 it's nearer to the cubic phase than to the tetragonal one.", "what_explains_them_in_r²SCAN+rVV10": {"volume_per_cation_site_A3": 33.82, "density_g_per_cm3": 6.692, "by_element": {"Tm": {"coordination": 7.7, "bond_A": 2.306, "bader_charge_e": 2.23, "mean_born_charge_e": 3.95, "shift_against_O_pm_per_MV_per_cm": 1.08}, "Zr": {"coordination": 6.8, "bond_A": 2.156, "bader_charge_e": 2.69, "mean_born_charge_e": 5.35, "shift_against_O_pm_per_MV_per_cm": 1.1}, "O": {"coordination": 3.6, "bond_A": 2.179, "bader_charge_e": -1.36, "mean_born_charge_e": -2.67}}, "largest_shear_stress_that_the_held_shape_leaves_GPa": 0.4, "anions'_mean_tetragonal_shift_along_a_b_c_A": [0.08, 0.09, 0.06], "vacancies'_and_guest_anions'_sites": [{"what": "anion vacancy", "bonded_sites": ["Zr", "Zr", "Zr", "Zr"], "nearest_dopant_A": 4.3, "nearest_vacancy_A": 5.7}, {"what": "anion vacancy", "bonded_sites": ["Zr", "Zr", "Zr", "Zr"], "nearest_dopant_A": 4.3, "nearest_vacancy_A": 5.7}, {"what": "anion vacancy", "bonded_sites": ["Zr", "Zr", "Zr", "Zr"], "nearest_dopant_A": 4.3, "nearest_vacancy_A": 5.7}], "effective_polar_frequency_per_cm": 249, "ions'_part_of_the_permittivity_33": {"linear": 27.8, "between fields of ±1 MV/cm": 28.2}}}, "monoclinic (P2₁/c)": {"mean_static_permittivity": {"r²SCAN+rVV10": 20.0, "r²SCAN": 20.1, "PBEsol": 20.5, "LDA": 19.6, "HSE06": 19.5}, "static_permittivity's_principal_values": {"r²SCAN+rVV10": [18.1, 19.9, 21.9], "r²SCAN": [18.0, 20.5, 21.8], "PBEsol": [18.3, 20.9, 22.2], "LDA": [17.8, 19.5, 21.4], "HSE06": [17.4, 20.0, 21.2]}, "mean_optical_permittivity": {"r²SCAN+rVV10": 4.65, "r²SCAN": 4.62, "PBEsol": 5.03, "LDA": 5.04, "HSE06": 4.31}, "Hill_bulk_and_shear_moduli_GPa": {"r²SCAN+rVV10": [150, 74]}, "gap_eV": {"r²SCAN+rVV10": 4.15, "r²SCAN": 4.15, "PBEsol": 3.64, "LDA": 3.66, "HSE06": 5.28}, "lattice_constants_A": {"r²SCAN+rVV10": [5.327, 5.192, 5.193], "r²SCAN": [5.348, 5.211, 5.214], "PBEsol": [5.321, 5.189, 5.196], "LDA": [5.27, 5.145, 5.147], "HSE06": [5.337, 5.206, 5.202]}, "what_explains_them_in_r²SCAN+rVV10": {"angles_deg": [90.0, 90.0, 97.8], "volume_per_cation_site_A3": 35.57, "density_g_per_cm3": 6.362, "by_element": {"Tm": {"coordination": 6.4, "bond_A": 2.247, "bader_charge_e": 2.2, "mean_born_charge_e": 3.86, "shift_against_O_pm_per_MV_per_cm": 0.61}, "Zr": {"coordination": 6.4, "bond_A": 2.133, "bader_charge_e": 2.67, "mean_born_charge_e": 5.2, "shift_against_O_pm_per_MV_per_cm": 0.61}, "O": {"coordination": 3.4, "bond_A": 2.152, "bader_charge_e": -1.36, "mean_born_charge_e": -2.6}}, "largest_shear_stress_that_the_held_shape_leaves_GPa": 0.5, "vacancies'_and_guest_anions'_sites": [{"what": "anion vacancy", "bonded_sites": ["Tm", "Tm", "Zr"], "nearest_dopant_A": 2.0, "nearest_vacancy_A": 2.9}, {"what": "anion vacancy", "bonded_sites": ["Zr", "Zr", "Zr"], "nearest_dopant_A": 3.8, "nearest_vacancy_A": 5.7}, {"what": "anion vacancy", "bonded_sites": ["Tm", "Tm", "Zr"], "nearest_dopant_A": 2.1, "nearest_vacancy_A": 2.9}], "effective_polar_frequency_per_cm": 322, "ions'_part_of_the_permittivity_33": {"linear": 15.0, "between fields of ±1 MV/cm": 15.0}}}}, "changes": {"from": "ZrO2, stress-free", "the polar phase's mean static permittivity": {"r²SCAN+rVV10": 3.4, "r²SCAN": 3.7, "PBEsol": 3.6, "LDA": 4.5, "HSE06": 3.5, "methods_agree_on_the_sign": "yes"}, "the polar phase's e33, in C/m²": {"r²SCAN+rVV10": 1.58, "r²SCAN": 1.71, "PBEsol": 1.85, "LDA": 1.52, "HSE06": 1.67, "methods_agree_on_the_sign": "yes"}, "the polar phase's d33 with its plane clamped, in pm/V": {"r²SCAN+rVV10": 4.23, "r²SCAN": 4.54, "PBEsol": 5.11, "LDA": 4.13, "HSE06": 4.26, "methods_agree_on_the_sign": "yes"}, "the tetragonal phase's mean static permittivity": {"r²SCAN+rVV10": -16.5, "r²SCAN": -25.5, "PBEsol": -16.5, "LDA": -9.4, "HSE06": -22.4, "methods_agree_on_the_sign": "yes"}, "the monoclinic phase's mean static permittivity": {"r²SCAN+rVV10": 0.2, "r²SCAN": 0.0, "PBEsol": -0.1, "LDA": 0.1, "HSE06": 0.3, "methods_agree_on_the_sign": "too close to tell"}}, "r²SCAN+rVV10_structure_of_the_polar_phase": {"cell_A": [[10.463, 0.0, 0.0], [0.0, 10.257, 0.0], [0.0, 0.0, 10.282]], "fractional_positions": {"Tm": "0.9892 0.9914 0.9949; 0.7541 0.4915 0.7547; 0.5113 0.7532 0.7460; 0.5022 0.4980 0.4951; 0.5063 0.2570 0.2412; 0.2676 0.4863 0.7453", "Zr": "0.9848 0.9945 0.5010; 0.9973 0.7627 0.7506; 0.0087 0.7594 0.2536; 0.9854 0.4863 0.0073; 0.0071 0.4886 0.4946; 0.0134 0.2596 0.7495; 0.0139 0.2481 0.2449; 0.7577 0.9929 0.7482; 0.7650 0.9965 0.2454; 0.7286 0.7575 0.0077; 0.7326 0.7648 0.4867; 0.7621 0.4876 0.2596; 0.7372 0.2561 0.0002; 0.7356 0.2534 0.4937; 0.4873 0.9949 0.9961; 0.4831 0.9931 0.5016; 0.5083 0.7594 0.2563; 0.5035 0.4943 0.9917; 0.5140 0.2552 0.7445; 0.2648 0.9963 0.7495; 0.2634 0.9934 0.2547; 0.2463 0.7661 0.0064; 0.2363 0.7575 0.5134; 0.2530 0.4856 0.2625; 0.2389 0.2650 0.0009; 0.2412 0.2540 0.5015", "O": "0.8522 0.8527 0.8688; 0.8815 0.8408 0.6138; 0.8630 0.8651 0.3672; 0.8847 0.8507 0.1248; 0.9323 0.6030 0.8448; 0.8958 0.6171 0.3859; 0.8372 0.6044 0.1046; 0.8739 0.3500 0.8807; 0.8945 0.3838 0.6225; 0.8723 0.3608 0.3751; 0.8837 0.3601 0.1295; 0.9338 0.0839 0.8036; 0.8177 0.0867 0.5696; 0.9325 0.0918 0.3274; 0.8227 0.0977 0.0801; 0.6158 0.8917 0.8789; 0.6309 0.8873 0.6206; 0.6140 0.8878 0.3767; 0.6322 0.8916 0.1275; 0.6408 0.6297 0.8743; 0.6506 0.6303 0.6098; 0.6518 0.6430 0.3458; 0.5635 0.6530 0.0990; 0.6144 0.3806 0.8725; 0.6408 0.3724 0.6220; 0.6253 0.3860 0.3687; 0.6415 0.3981 0.1174; 0.6853 0.1543 0.8230; 0.5712 0.1483 0.5743; 0.6809 0.1501 0.3262; 0.5728 0.1565 0.0620; 0.3591 0.8709 0.8772; 0.3780 0.8702 0.6244; 0.3561 0.8516 0.3778; 0.3824 0.8556 0.1235; 0.3499 0.6149 0.9140; 0.3613 0.6258 0.6083; 0.4004 0.6056 0.3140; 0.3770 0.3528 0.8738; 0.3880 0.3573 0.6214; 0.3581 0.3606 0.3735; 0.3767 0.3979 0.1185; 0.4321 0.0915 0.8230; 0.3199 0.0972 0.5831; 0.4262 0.0827 0.3318; 0.3265 0.1049 0.0862; 0.1201 0.8506 0.8770; 0.1286 0.8902 0.6283; 0.1102 0.8809 0.3796; 0.1352 0.8862 0.1341; 0.0908 0.6344 0.6243; 0.1494 0.6299 0.3689; 0.1108 0.6371 0.0961; 0.1161 0.3963 0.8777; 0.1400 0.3794 0.6198; 0.1135 0.3799 0.3726; 0.1333 0.3897 0.1279; 0.1767 0.1537 0.8337; 0.0680 0.1545 0.5758; 0.1784 0.1494 0.3315; 0.0771 0.1619 0.0785"}}, "notes_on_the_results": {"doubts": ["In every method the polar cell lies 39 to 42% of the way from the pure phase to the tetragonal phase, so its piezoelectric constants can be far from an undistorted one's.", "The methods disagree widely on the polar phase's e33, in C/m²: from -0.26 to 0.29.", "In r²SCAN, LDA and HSE06 the tetragonal cell has distorted with the cell's own period, and only 49 to 74% of the Hf and Zr that could have eight bonds keep them. That can halve its permittivity.", "In every method the monoclinic cell lies 29 to 36% of the way from the pure phase to the tetragonal phase, so its permittivity can be far from an undistorted one's."]}, "run_times": ["one phase's search with PET-MAD, and its r²SCAN+rVV10 relaxations in our DFT code, 6 runs (93 atoms): 1,011 to 6,955 s each on 8 vCPUs (AMD EPYC, Intel Xeon).", "r²SCAN+rVV10 relaxations and responses to fields and strains, for 3 phases, in our DFT code (93 atoms): 3,269 s on 16 vCPUs (Intel Xeon).", "the phases relaxed again in r²SCAN, in our DFT code, with steps from PET-MAD (93 atoms): 676 s on 8 vCPUs (Intel Xeon).", "r²SCAN relaxations and responses to fields and strains, for 3 phases, in our DFT code (93 atoms): 1,315 s on 16 vCPUs (AMD EPYC).", "the phases relaxed again in PBEsol, in our DFT code, with steps from PET-MAD (93 atoms): 168 s on 8 vCPUs (AMD EPYC).", "PBEsol relaxations and responses to fields and strains, for 3 phases, in our DFT code (93 atoms): 2,175 s on 16 vCPUs (Intel Xeon Platinum 8375C).", "the phases relaxed again in LDA, in our DFT code, with steps from PET-MAD (93 atoms): 461 s on 8 vCPUs (Intel Xeon).", "LDA relaxations and responses to fields and strains, for 3 phases, in our DFT code (93 atoms): 998 s on 16 vCPUs (AMD EPYC).", "HSE06 relaxations and responses to fields and strains, for 3 phases, in our DFT code (93 atoms): 415 s on one H100."]}